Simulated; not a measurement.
{"material": "amorphous Ge₄₉In₁₉Te₃₂", "nominal_atomic_percent": {"Ge": 49.0, "In": 19.0, "Te": 32.0}, "how_its_cells_were_made": "A learned potential (a NEP) cooled 6 melts of about 100 atoms (starting temperature 1200 K) at 0.7 K/ps, under 0.3 GPa, and another, PET-MAD, annealed them. VASP, in r²SCAN+rVV10 without spin, then relaxed each glass's atoms and volume at 0 K. The melts were cooled under a load, which was chosen to bring six trial glasses near their measured densities. So fast a quench leaves more disorder than a real glass has, and the composition may really crystallise or unmix.", "cell": "Number 1 of 6. One cell's values scatter about the glass's.", "atoms_in_the_cell": {"Ge": 47, "In": 18, "Te": 31}, "structure": {"method": "A learned potential's quench, last relaxed in r²SCAN+rVV10 by our DFT code.", "cubic_cell_side_angstrom": 13.976, "positions_angstrom": {"Ge": [[9.31, 6.26, 5.27], [0.67, 12.12, 5.62], [13.21, 9.02, 3.75], [0.9, 11.87, 12.74], [5.58, 9.99, 12.15], [4.14, 1.53, 11.69], [6.39, 1.38, 10.47], [1.38, 10.15, 4.32], [1.59, 6.31, 9.94], [2.12, 8.53, 10.82], [6.57, 9.53, 9.86], [0.16, 9.61, 11.84], [5.5, 12.97, 3.81], [4.71, 11.4, 2.01], [2.92, 6.73, 2.15], [0.78, 5.49, 2.17], [13.61, 6.61, 4.02], [13.23, 5.89, 0.09], [7.56, 8.85, 13.11], [2.32, 8.65, 0.75], [7.24, 9.86, 5.1], [8.83, 5.2, 0.25], [4.56, 4.98, 1.53], [2.71, 8.79, 5.9], [4.08, 7.89, 4.02], [2.34, 10.73, 2.1], [7.97, 13.52, 11.2], [7.97, 11.64, 9.61], [7.42, 5.4, 4.03], [8.79, 12.49, 1.65], [5.16, 11.99, 13.54], [9.35, 8.63, 4.76], [12.8, 9.98, 1.47], [3.72, 8.52, 12.66], [9.4, 8.57, 2.34], [3.24, 13.11, 12.33], [0.35, 11.91, 1.19], [6.89, 5.79, 1.67], [1.78, 13.8, 8.75], [7.34, 13.16, 13.58], [10.38, 10.53, 1.29], [7.13, 8.22, 1.5], [8.32, 6.64, 12.14], [2.0, 0.2, 6.15], [5.76, 9.44, 3.09], [13.64, 0.05, 2.37], [13.94, 8.33, 13.97]], "In": [[0.21, 2.31, 11.96], [11.76, 1.3, 5.48], [10.51, 0.17, 11.88], [3.65, 3.53, 13.44], [13.34, 7.14, 8.38], [10.2, 4.64, 9.87], [5.7, 1.52, 3.1], [5.64, 9.81, 7.25], [11.69, 5.2, 5.15], [7.94, 3.03, 7.11], [1.12, 3.0, 3.17], [12.73, 13.35, 8.31], [9.79, 2.73, 0.84], [12.05, 9.15, 10.17], [6.44, 6.64, 10.1], [3.0, 9.72, 8.63], [3.29, 3.52, 7.01], [7.67, 13.17, 7.41]], "Te": [[7.49, 3.72, 10.96], [11.36, 2.95, 12.05], [9.99, 1.19, 7.75], [3.95, 6.0, 8.74], [11.65, 3.06, 3.26], [1.25, 6.53, 6.13], [5.02, 6.27, 12.67], [2.28, 0.22, 3.44], [12.29, 12.68, 4.46], [1.6, 1.56, 0.35], [7.99, 2.8, 4.29], [0.28, 10.76, 7.89], [5.62, 6.48, 5.61], [3.92, 12.46, 9.7], [10.69, 6.39, 1.75], [8.09, 12.44, 4.63], [11.62, 9.35, 5.84], [10.83, 0.01, 0.83], [2.36, 2.25, 9.8], [5.76, 1.42, 7.85], [9.75, 10.32, 12.74], [1.29, 5.03, 12.32], [4.34, 12.19, 6.01], [6.74, 1.69, 0.45], [8.33, 5.75, 7.71], [12.26, 4.48, 7.94], [13.33, 13.47, 11.31], [10.95, 6.84, 11.55], [4.01, 3.61, 3.79], [10.45, 11.12, 8.82], [0.38, 2.37, 6.09]]}}, "density": {"method": "The volume that VASP's r²SCAN+rVV10 gave after the learned potential's quench.", "known_error": "It was about 4% under the measured density in 32 chalcogenide glasses and films.", "g_per_cm3": 5.74}, "thermal_conductivity": {"method": "Calculated by the harmonic theory of Allen and Feldman, in r²SCAN+rVV10 without spin, by our plane-wave PAW DFT code. That relaxed the cell's atoms again at its volume, to 0.003 eV/Å, and found its force constants by perturbation theory, at 300 eV and Γ. They were interpolated to 4×4×4 wavevectors. The long-ranged forces of the Born charges are left out in this cell, where the filled and empty levels at that k-point, which may be a defect's, lie within 0.5 eV, and the levels there are smeared by 0.05 eV. A mode's diffusivity sums its couplings to the others by the heat flux, and we gave that sum's delta function a Gaussian's standard deviation of 0.38 meV, which is four spacings of the lower half of the modes. The modes have Bose–Einstein statistics, and the structure is frozen at every temperature. Anharmonicity, the long free paths of sound waves, any electrons' heat and a film's interfaces are left out.", "known_error": "It usually reads low, and it failed its check on changes. For about 35 chalcogenide glasses and films at room temperature, it gave a median of about 0.75 of the measured value, and 0.6 to 1.15 for eight in ten. Most bulk selenides read about 0.7, as did Ge₂Sb₂Te₅, the best-measured film, while one laboratory's films and two Te-rich glasses mostly read high. It followed the changes among bulk Ge–Ga–Se glasses, but among like tellurides it did worse than assuming none. Other temperatures are unchecked, and many such glasses soften or crystallise below 600 K.", "at_300_k_w_per_m_k": 0.206, "along_x_y_and_z_at_300_k_w_per_m_k": [0.217, 0.192, 0.208], "by_temperature_w_per_m_k": {"100 K": 0.184, "150 K": 0.197, "200 K": 0.202, "250 K": 0.204, "300 K": 0.206, "400 K": 0.207, "500 K": 0.208, "600 K": 0.208}}, "run_times": ["r²SCAN+rVV10 relaxation, perturbation theory and Allen–Feldman sums in our DFT code (96 atoms): 849 s on 16 vCPUs (AMD EPYC)."]}